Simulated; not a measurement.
{"material": "amorphous Mg₀.₇B₀.₃O₁.₁₅ on monolayer WS₂", "family": "amorphous insulators on monolayer channels", "design": {"channel": "WS2", "host": "Mg", "guest": "B", "share": 0.3, "nitrogen": 0}, "what": "one periodic stack of amorphous Mg₀.₇B₀.₃O₁.₁₅ and monolayer WS₂, with two interfaces", "formula": "Mg47W12B20H8O81S24", "method": "A stack is periodic, with one perfect trigonal prismatic sheet of 12 formula units between the two faces of a film of the insulator. The film was melted and quenched alone by the learned potential PET-MAD, with every mass set to 25 u, and four hydrogens on each face, which extra anions balance (two H₂O in an oxide). Restraints kept it within 21 Å, the anions apart, and each hydrogen on an anion near its face. That potential, with D3's dispersion, laid the sheet on the film and set the stack's height. Then r²SCAN+rVV10 relaxed its atoms for up to about eight steps at Γ, and r²SCAN at one other k-point lined up the sheet and the film's middle by the potentials at their atoms. The insulator's edges are medians over 6 cells of the glass alone, which PET-MAD quenched and r²SCAN relaxed. They are from PBE0 with 1/ε∞ of exact exchange, in one snapshot of PET-MAD's zero-point and 300 K vibrations. The sheet is cut from the 2H crystal, as r²SCAN+rVV10 relaxes that. Its edges are the free sheet's in HSE06, each moved as spin–orbit coupling moves r²SCAN's. The code is our DFT code, but for the crystal, the spin–orbit shifts and the glass's ε∞, which are VASP's.", "check_against_measurements": {"summary": "This method failed its check, against 20 barriers for holes by photoemission on MoS₂ and WS₂ of one or more layers. A change of insulator was 1.31 eV off (root mean square), where 0.5 was allowed and predicting no change gives 1.28. The values were 1.0 eV off, and the worst, one each of TiO₂ and ZnO, 2.5 eV. Three changes of channel on silica were 0.95 eV off, against 0.57. Six conduction edges by internal photoemission were from 0.4 eV too low to 1.4 eV too high. These figures are from before hydrogen was tethered to the anions in the melt. The channel's gap, which the barrier for electrons subtracts, is unchecked, as are the density, the permittivity and the bonds.", "properties": {}}, "caveats": ["The barriers rest on the dipoles of the film's faces, which the potential and the assumed amount of hydrogen set, and the standard errors leave that out. The potential feels no long-range field, and nothing keeps a film unpolarised. So a stack's barriers are for the film's middle, between faces whose own can differ by 2 eV. An insulator that is grown on a sheet may meet it quite differently, and its screening of the sheet's gap isn't included.", "A stack has a gap if r²SCAN gives it over 0.3 eV at its one k-point. The others are averaged in, and the mean is unsound if they are the majority.", "By our own rule, a cell is partly crystallised if its cations' strongest Bragg peak is over half a perfect crystal's. Glassy ones have 0.15 to 0.4 of it, and some lie between.", "The hybrid's gaps of these glasses can miss those of real films by about 2 eV either way. Silica's is 9.9 eV against a measured 8.9 (Afanas'ev and Stesmans, 2000).", "The quick quench leaves defects in some films, such as molecules of water, or silicon with under four anions."], "this_stack": {"electron_barrier_ev": 3.369, "hole_barrier_ev": 1.584, "r2scan_gap_at_one_k_point_ev": 1.365}, "mean_of_all_stacks": {"electron_barrier_ev": 3.022, "hole_barrier_ev": 1.932, "percent_with_a_gap": 100.0}, "partly_crystallised": false, "strongest_bragg_peak_of_the_cations": 0.222, "closest_pair_across_without_hydrogen": {"atoms": "S–Mg", "angstrom": 2.89}, "hydrogens_on_no_anion": 0, "quench_ps": 14.7, "structure_from_learned_potential": {"lattice_angstrom": [[10.97, 0.0, 0.0], [-5.485, 9.5, 0.0], [0.0, 0.0, 25.453]], "sites_fractional": [["W", 0.1536, 0.6222, 0.0529], ["S", 0.82, 0.2895, 0.9913], ["S", 0.8205, 0.2884, 0.1142], ["W", 0.3186, 0.9534, 0.0529], ["S", 0.9872, 0.6228, 0.9919], ["S", 0.9879, 0.623, 0.1147], ["W", 0.1533, 0.122, 0.053], ["S", 0.8208, 0.7894, 0.992], ["S", 0.8197, 0.7891, 0.1144], ["W", 0.3204, 0.4555, 0.0527], ["S", 0.9867, 0.1221, 0.9914], ["S", 0.9868, 0.123, 0.1142], ["W", 0.4874, 0.7889, 0.0527], ["S", 0.1538, 0.4562, 0.9913], ["S", 0.1537, 0.4558, 0.1141], ["W", 0.4859, 0.2878, 0.0535], ["S", 0.1532, 0.955, 0.9915], ["S", 0.1539, 0.9562, 0.1146], ["W", 0.6535, 0.6218, 0.053], ["S", 0.3206, 0.2883, 0.9919], ["S", 0.3198, 0.2893, 0.1145], ["W", 0.8199, 0.9559, 0.053], ["S", 0.4876, 0.6218, 0.9913], ["S", 0.487, 0.6223, 0.1141], ["W", 0.6545, 0.1215, 0.0526], ["S", 0.3204, 0.788, 0.9913], ["S", 0.3204, 0.7884, 0.1143], ["W", 0.8213, 0.4557, 0.0535], ["S", 0.4848, 0.1201, 0.9927], ["S", 0.4877, 0.1204, 0.1131], ["W", 0.9873, 0.7889, 0.0533], ["S", 0.6534, 0.4524, 0.9926], ["S", 0.653, 0.4549, 0.1147], ["W", 0.9872, 0.2891, 0.0526], ["S", 0.6535, 0.9553, 0.9911], ["S", 0.6535, 0.9557, 0.1142], ["O", 0.9676, 0.1185, 0.3183], ["O", 0.3988, 0.7452, 0.7734], ["O", 0.368, 0.0265, 0.3285], ["B", 0.3061, 0.6989, 0.4437], ["Mg", 0.0238, 0.7893, 0.3198], ["O", 0.5633, 0.1757, 0.4211], ["O", 0.0471, 0.4084, 0.5872], ["O", 0.5982, 0.0333, 0.5122], ["Mg", 0.0124, 0.7618, 0.7178], ["O", 0.7871, 0.3008, 0.7327], ["O", 0.6898, 0.5964, 0.8876], ["Mg", 0.2109, 0.1636, 0.4042], ["Mg", 0.6136, 0.753, 0.5866], ["Mg", 0.4577, 0.7687, 0.6911], ["O", 0.6478, 0.5795, 0.5848], ["O", 0.5656, 0.1109, 0.7954], ["O", 0.4747, 0.6417, 0.5277], ["Mg", 0.71, 0.4136, 0.8784], ["O", 0.5371, 0.1796, 0.6492], ["B", 0.9903, 0.0085, 0.3285], ["Mg", 0.7857, 0.0648, 0.5711], ["O", 0.121, 0.0333, 0.3431], ["O", 0.4079, 0.2945, 0.5984], ["B", 0.537, 0.8787, 0.3199], ["B", 0.4339, 0.3148, 0.3359], ["Mg", 0.8248, 0.6448, 0.826], ["Mg", 0.6488, 0.6098, 0.7244], ["O", 0.8039, 0.9732, 0.637], ["O", 0.6317, 0.4367, 0.6976], ["O", 0.8339, 0.7146, 0.756], ["Mg", 0.8174, 0.453, 0.6827], ["Mg", 0.762, 0.289, 0.4343], ["B", 0.6174, 0.1503, 0.5362], ["Mg", 0.1209, 0.7217, 0.5234], ["O", 0.3685, 0.1721, 0.7406], ["O", 0.3445, 0.3333, 0.8597], ["O", 0.272, 0.2962, 0.6713], ["Mg", 0.1778, 0.1108, 0.7087], ["B", 0.514, 0.5974, 0.4836], ["O", 0.8056, 0.2975, 0.3569], ["O", 0.3911, 0.9628, 0.6097], ["Mg", 0.9739, 0.9462, 0.6245], ["Mg", 0.8824, 0.8374, 0.5137], ["O", 0.5653, 0.331, 0.3208], ["O", 0.3092, 0.607, 0.4061], ["O", 0.3005, 0.5017, 0.3155], ["O", 0.2706, 0.5991, 0.6879], ["Mg", 0.382, 0.9989, 0.7581], ["Mg", 0.5175, 0.3642, 0.2474], ["O", 0.4047, 0.3258, 0.3863], ["O", 0.0152, 0.9321, 0.6964], ["O", 0.6568, 0.6139, 0.3558], ["O", 0.9242, 0.3158, 0.4712], ["O", 0.9764, 0.8554, 0.8412], ["O", 0.1862, 0.8369, 0.7609], ["Mg", 0.6169, 0.3027, 0.7612], ["Mg", 0.7608, 0.7852, 0.4025], ["O", 0.463, 0.7944, 0.6111], ["Mg", 0.7237, 0.1025, 0.7598], ["O", 0.7932, 0.9871, 0.4238], ["O", 0.9122, 0.1724, 0.7978], ["O", 0.7407, 0.4588, 0.4408], ["Mg", 0.4307, 0.4589, 0.5586], ["Mg", 0.9138, 0.9225, 0.7649], ["O", 0.4181, 0.1736, 0.223], ["Mg", 0.6986, 0.7205, 0.2933], ["O", 0.915, 0.545, 0.8627], ["O", 0.1834, 0.6348, 0.4718], ["O", 0.6433, 0.4458, 0.8112], ["O", 0.7328, 0.2284, 0.5677], ["O", 0.4823, 0.9669, 0.6959], ["O", 0.0826, 0.5382, 0.8053], ["Mg", 0.5688, 0.1575, 0.345], ["B", 0.4954, 0.072, 0.848], ["Mg", 0.903, 0.4, 0.5385], ["O", 0.5213, 0.1973, 0.53], ["O", 0.1844, 0.7856, 0.3473], ["O", 0.9009, 0.544, 0.3328], ["O", 0.6349, 0.7544, 0.6746], ["Mg", 0.2308, 0.6305, 0.3389], ["O", 0.8849, 0.8647, 0.3269], ["O", 0.1762, 0.0994, 0.6123], ["O", 0.9852, 0.1822, 0.5514], ["O", 0.1172, 0.3325, 0.754], ["Mg", 0.1079, 0.4421, 0.4354], ["O", 0.1669, 0.7106, 0.8711], ["B", 0.1796, 0.0142, 0.4865], ["O", 0.2075, 0.9297, 0.519], ["Mg", 0.4508, 0.2885, 0.6783], ["Mg", 0.1287, 0.5693, 0.637], ["O", 0.9211, 0.576, 0.5055], ["Mg", 0.5013, 0.3062, 0.4523], ["O", 0.4844, 0.4593, 0.4843], ["O", 0.4106, 0.8358, 0.4475], ["Mg", 0.5144, 0.5058, 0.842], ["Mg", 0.2849, 0.4465, 0.7153], ["B", 0.92, 0.433, 0.3454], ["O", 0.1082, 0.8953, 0.2536], ["Mg", 0.1671, 0.8702, 0.8367], ["Mg", 0.4727, 0.5987, 0.3737], ["O", 0.016, 0.5933, 0.6937], ["O", 0.7585, 0.9523, 0.7311], ["O", 0.5767, 0.6915, 0.4429], ["B", 0.0805, 0.3072, 0.5735], ["Mg", 0.1901, 0.6613, 0.7459], ["Mg", 0.3719, 0.7686, 0.8601], ["O", 0.1133, 0.2674, 0.4142], ["B", 0.8378, 0.5831, 0.4668], ["O", 0.453, 0.6475, 0.8456], ["O", 0.8945, 0.7565, 0.5855], ["O", 0.3416, 0.2888, 0.2952], ["O", 0.0969, 0.1155, 0.7815], ["O", 0.6238, 0.0186, 0.3256], ["O", 0.6314, 0.5717, 0.238], ["O", 0.8503, 0.7106, 0.4537], ["Mg", 0.265, 0.0803, 0.2777], ["O", 0.2981, 0.1122, 0.4594], ["Mg", 0.9629, 0.1432, 0.4681], ["B", 0.2588, 0.2512, 0.6161], ["O", 0.0527, 0.0066, 0.4813], ["O", 0.8099, 0.5038, 0.6045], ["Mg", 0.1288, 0.3158, 0.3384], ["B", 0.4391, 0.6539, 0.7928], ["O", 0.7455, 0.8918, 0.5334], ["B", 0.358, 0.8191, 0.6005], ["O", 0.4918, 0.9596, 0.8737], ["B", 0.4782, 0.0389, 0.6533], ["O", 0.22, 0.3369, 0.582], ["B", 0.3136, 0.8871, 0.3308], ["Mg", 0.297, 0.1827, 0.8118], ["B", 0.0533, 0.5937, 0.8483], ["B", 0.7866, 0.6157, 0.5918], ["O", 0.0524, 0.4501, 0.3523], ["Mg", 0.9598, 0.3675, 0.7704], ["O", 0.5868, 0.2091, 0.8831], ["O", 0.3455, 0.0469, 0.8384], ["Mg", 0.7166, 0.4834, 0.3639], ["Mg", 0.3295, 0.0845, 0.5735], ["Mg", 0.8055, 0.0933, 0.3595], ["Mg", 0.6157, 0.3347, 0.5935], ["B", 0.7359, 0.897, 0.6815], ["O", 0.391, 0.8226, 0.3135], ["Mg", 0.4306, 0.0189, 0.4652], ["O", 0.463, 0.5622, 0.7611], ["O", 0.2226, 0.7271, 0.5873], ["O", 0.5765, 0.7811, 0.3224], ["Mg", 0.6158, 0.8803, 0.4744], ["B", 0.0425, 0.2066, 0.7794], ["H", 0.103, 0.8647, 0.2179], ["H", 0.6552, 0.6002, 0.202], ["H", 0.4443, 0.1274, 0.1971], ["H", 0.3388, 0.4892, 0.2835], ["H", 0.5957, 0.1625, 0.9137], ["H", 0.313, 0.3136, 0.8955], ["H", 0.9642, 0.895, 0.8731], ["H", 0.7099, 0.6572, 0.9174]]}, "structure_after_r2scan": {"lattice_angstrom": [[10.97, 0.0, 0.0], [-5.485, 9.5, 0.0], [0.0, 0.0, 25.453]], "sites_fractional": [["W", 0.1635, 0.5931, 0.0531], ["S", 0.8298, 0.2602, 0.9916], ["S", 0.8305, 0.2595, 0.1149], ["W", 0.3295, 0.9256, 0.0533], ["S", 0.997, 0.5936, 0.9918], ["S", 0.9976, 0.5931, 0.1154], ["W", 0.1637, 0.0935, 0.0532], ["S", 0.8321, 0.7619, 0.9927], ["S", 0.8301, 0.7601, 0.1155], ["W", 0.3296, 0.4262, 0.0525], ["S", 0.9966, 0.0928, 0.9915], ["S", 0.9976, 0.0943, 0.115], ["W", 0.4971, 0.7607, 0.0532], ["S", 0.1631, 0.4267, 0.9909], ["S", 0.1637, 0.4263, 0.1145], ["W", 0.4956, 0.2588, 0.0533], ["S", 0.1631, 0.9259, 0.9915], ["S", 0.1639, 0.9273, 0.1151], ["W", 0.6639, 0.5937, 0.0534], ["S", 0.33, 0.2591, 0.9909], ["S", 0.3296, 0.2611, 0.1144], ["W", 0.8301, 0.9274, 0.0538], ["S", 0.4972, 0.5939, 0.9916], ["S", 0.4959, 0.593, 0.1143], ["W", 0.663, 0.0928, 0.0533], ["S", 0.3304, 0.7599, 0.9913], ["S", 0.33, 0.7593, 0.1149], ["W", 0.8309, 0.4268, 0.0537], ["S", 0.4945, 0.091, 0.9922], ["S", 0.4965, 0.0924, 0.1148], ["W", 0.9974, 0.7598, 0.0538], ["S", 0.6639, 0.4262, 0.9922], ["S", 0.6627, 0.4259, 0.115], ["W", 0.997, 0.26, 0.053], ["S", 0.6638, 0.927, 0.9913], ["S", 0.663, 0.9267, 0.1153], ["O", 0.9709, 0.1123, 0.3157], ["O", 0.3985, 0.7595, 0.7756], ["O", 0.3667, 0.0256, 0.3271], ["B", 0.3018, 0.7004, 0.4421], ["Mg", 0.0167, 0.7754, 0.3233], ["O", 0.567, 0.1847, 0.4168], ["O", 0.0523, 0.4235, 0.5862], ["O", 0.5926, 0.0389, 0.507], ["Mg", 0.0101, 0.7688, 0.7209], ["O", 0.7862, 0.3119, 0.7364], ["O", 0.6831, 0.6067, 0.8891], ["Mg", 0.199, 0.1499, 0.4098], ["Mg", 0.6166, 0.7678, 0.586], ["Mg", 0.4587, 0.7837, 0.6906], ["O", 0.637, 0.5902, 0.5897], ["O", 0.5621, 0.1157, 0.798], ["O", 0.479, 0.6541, 0.5269], ["Mg", 0.7083, 0.4229, 0.8805], ["O", 0.547, 0.1934, 0.6498], ["B", 0.9867, 0.9998, 0.3294], ["Mg", 0.797, 0.0779, 0.5718], ["O", 0.1135, 0.0194, 0.3472], ["O", 0.4068, 0.2974, 0.5974], ["B", 0.5401, 0.8843, 0.3175], ["B", 0.4193, 0.3047, 0.3403], ["Mg", 0.8212, 0.6568, 0.8284], ["Mg", 0.649, 0.6256, 0.7239], ["O", 0.8106, 0.9882, 0.6381], ["O", 0.6311, 0.4484, 0.703], ["O", 0.831, 0.7259, 0.7584], ["Mg", 0.8129, 0.4601, 0.6845], ["Mg", 0.7648, 0.2939, 0.4298], ["B", 0.6181, 0.1569, 0.5318], ["Mg", 0.1148, 0.7201, 0.5238], ["O", 0.3689, 0.1791, 0.7401], ["O", 0.3303, 0.3471, 0.8562], ["O", 0.2805, 0.3126, 0.6718], ["Mg", 0.1794, 0.1218, 0.7066], ["B", 0.5179, 0.6068, 0.4836], ["O", 0.8048, 0.305, 0.3521], ["O", 0.3927, 0.9797, 0.6072], ["Mg", 0.9742, 0.9499, 0.6263], ["Mg", 0.8921, 0.8458, 0.5154], ["O", 0.5501, 0.3288, 0.3199], ["O", 0.3061, 0.6078, 0.4048], ["O", 0.3137, 0.5125, 0.3134], ["O", 0.273, 0.6132, 0.6885], ["Mg", 0.3806, 0.0065, 0.7584], ["Mg", 0.4848, 0.3569, 0.2503], ["O", 0.3964, 0.3092, 0.3915], ["O", 0.0173, 0.9397, 0.6983], ["O", 0.652, 0.6102, 0.3559], ["O", 0.9254, 0.3188, 0.4661], ["O", 0.9752, 0.8696, 0.8434], ["O", 0.1838, 0.8452, 0.765], ["Mg", 0.6142, 0.3116, 0.7635], ["Mg", 0.7631, 0.7874, 0.4023], ["O", 0.469, 0.8137, 0.6105], ["Mg", 0.7278, 0.1169, 0.7641], ["O", 0.7897, 0.9927, 0.4203], ["O", 0.9178, 0.1912, 0.8012], ["O", 0.7427, 0.4632, 0.439], ["Mg", 0.4359, 0.4712, 0.56], ["Mg", 0.9164, 0.936, 0.7658], ["O", 0.3855, 0.1694, 0.2221], ["Mg", 0.6936, 0.7167, 0.2933], ["O", 0.9124, 0.5566, 0.8649], ["O", 0.1788, 0.6374, 0.4702], ["O", 0.6345, 0.448, 0.8154], ["O", 0.7346, 0.2306, 0.5638], ["O", 0.4715, 0.9742, 0.6949], ["O", 0.085, 0.5529, 0.8088], ["Mg", 0.568, 0.1608, 0.3413], ["B", 0.4914, 0.0802, 0.8502], ["Mg", 0.9083, 0.3969, 0.5339], ["O", 0.5286, 0.2128, 0.5261], ["O", 0.1871, 0.7838, 0.3472], ["O", 0.9025, 0.5507, 0.3304], ["O", 0.6374, 0.7733, 0.6767], ["Mg", 0.2334, 0.6311, 0.3361], ["O", 0.8794, 0.857, 0.3273], ["O", 0.173, 0.1118, 0.6149], ["O", 0.993, 0.2003, 0.5489], ["O", 0.1199, 0.3496, 0.755], ["Mg", 0.1091, 0.4433, 0.4308], ["O", 0.1635, 0.7241, 0.8752], ["B", 0.159, 0.0026, 0.4868], ["O", 0.1488, 0.9166, 0.5277], ["Mg", 0.4568, 0.3008, 0.6781], ["Mg", 0.1297, 0.5821, 0.6376], ["O", 0.9147, 0.5723, 0.5072], ["Mg", 0.5154, 0.3191, 0.4543], ["O", 0.4908, 0.4692, 0.4855], ["O", 0.4069, 0.8367, 0.4453], ["Mg", 0.5103, 0.5153, 0.8418], ["Mg", 0.2886, 0.4603, 0.7158], ["B", 0.9227, 0.4378, 0.3407], ["O", 0.098, 0.8808, 0.2562], ["Mg", 0.166, 0.885, 0.8397], ["Mg", 0.4755, 0.6099, 0.3736], ["O", 0.0143, 0.6004, 0.6962], ["O", 0.7662, 0.9728, 0.7322], ["O", 0.5791, 0.6989, 0.442], ["B", 0.0874, 0.3229, 0.5728], ["Mg", 0.1906, 0.6723, 0.7473], ["Mg", 0.3662, 0.7778, 0.8604], ["O", 0.1148, 0.2699, 0.4105], ["B", 0.8371, 0.585, 0.4674], ["O", 0.4449, 0.6543, 0.8478], ["O", 0.8835, 0.7607, 0.5895], ["O", 0.317, 0.2761, 0.3022], ["O", 0.0979, 0.13, 0.7804], ["O", 0.6263, 0.0254, 0.3203], ["O", 0.5927, 0.563, 0.2388], ["O", 0.8521, 0.7144, 0.4555], ["Mg", 0.2463, 0.0683, 0.2817], ["O", 0.2886, 0.082, 0.4629], ["Mg", 0.9586, 0.1475, 0.4639], ["B", 0.262, 0.2638, 0.6168], ["O", 0.0477, 0.0176, 0.4718], ["O", 0.7966, 0.5091, 0.6084], ["Mg", 0.146, 0.3125, 0.3341], ["B", 0.4377, 0.6669, 0.7945], ["O", 0.7544, 0.9061, 0.5325], ["B", 0.3617, 0.8352, 0.5994], ["O", 0.4869, 0.9675, 0.8772], ["B", 0.478, 0.052, 0.6523], ["O", 0.2258, 0.3518, 0.583], ["B", 0.3143, 0.8863, 0.3297], ["Mg", 0.2971, 0.1949, 0.8105], ["B", 0.0519, 0.6072, 0.8513], ["B", 0.7746, 0.6214, 0.5962], ["O", 0.0537, 0.4507, 0.3452], ["Mg", 0.9623, 0.3842, 0.772], ["O", 0.5929, 0.2181, 0.8867], ["O", 0.3465, 0.0629, 0.8416], ["Mg", 0.7131, 0.4798, 0.3614], ["Mg", 0.3148, 0.0886, 0.5703], ["Mg", 0.8083, 0.0953, 0.3547], ["Mg", 0.6166, 0.3344, 0.591], ["B", 0.7409, 0.9149, 0.6828], ["O", 0.3937, 0.8249, 0.3111], ["Mg", 0.4385, 0.0235, 0.457], ["O", 0.4657, 0.5791, 0.7626], ["O", 0.2265, 0.7399, 0.5871], ["O", 0.5823, 0.7892, 0.3226], ["Mg", 0.6191, 0.8873, 0.4733], ["B", 0.0452, 0.2226, 0.7803], ["H", 0.0954, 0.8483, 0.2212], ["H", 0.5914, 0.5927, 0.2033], ["H", 0.4166, 0.1209, 0.1992], ["H", 0.361, 0.5204, 0.2808], ["H", 0.6253, 0.1684, 0.9087], ["H", 0.2593, 0.3724, 0.8618], ["H", 0.963, 0.9133, 0.8742], ["H", 0.6982, 0.673, 0.9165]]}, "definitions": "The barrier for holes is the channel's valence edge less the insulator's, and that for electrons is the insulator's conduction edge less the channel's. By our own rule, the glass's valence edge passes over one filled level for every 20 anions, which in oxides usually puts it 0.2 to 0.7 eV under the highest, and with nitrogen can put it further. Its conduction edge passes over up to as many empty levels that are spread over fewer than ten atoms.", "run_times": ["r²SCAN and HSE06 on the channel in our DFT code, 2 runs (3 to 12 atoms): 22 to 28 s each on 16 vCPUs (AMD EPYC, Intel Xeon).", "melt, quench and vibrations of the glass with PET-MAD, 6 runs (129 atoms): 2,353 to 2,825 s each on 4 vCPUs (AMD EPYC).", "r²SCAN relaxation of the glass in our DFT code, 6 runs (129 atoms): 136 to 597 s each on 16 vCPUs (AMD EPYC, Intel Xeon).", "levels of the glass in our DFT code, once with HSE06 and twice with dielectric-dependent PBE0, 6 runs (129 atoms): 251 to 660 s each on 16 vCPUs (Intel Xeon).", "melt and quench of the film with PET-MAD, 16 runs (156 atoms): 1,926 to 3,214 s each on 4 vCPUs (AMD EPYC).", "relaxation of the sheet on the film with PET-MAD and D3, 16 runs (192 atoms): 480 to 947 s each on 4 vCPUs (AMD EPYC, Intel Xeon).", "r²SCAN+rVV10 relaxation of the stack in our DFT code, 16 runs (192 atoms): 54 to 220 s each on 16 vCPUs (AMD EPYC, Intel Xeon)."]}